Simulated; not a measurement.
{"formula": "GaNbO4", "space_group": "C2/m", "property": "surface energy and band edges", "of": {"face": "(0 0 1)", "termination": "2 O, with Ga at 0.28 Å beneath it as cut"}, "method": {"name": "r²SCAN on a slab, with HSE06 for the band edges that are marked so", "program": "dft", "known_error": "In our tests on ten faces, ionisation energies were on average 0.4 eV off in HSE06 and 0.8 in r²SCAN, and up to 1.1 and 1.7 too low (MgO), and seven faces' affinities 0.3 and 0.4 eV off on average, and up to 0.9 and 1.2; the surface energy is untested."}, "notes": ["The band edges are the crystal's own, and leave out the face's states in the gap.", "The cut breaks 8.4 Ga–O (2.08 Å) and 8.4 Nb–O (2.32 Å) bonds per nm², for the two new faces together.", "The slab is bare and stoichiometric. A learned potential (PET-OMat) chose its cut and starting positions, from which r²SCAN relaxed it, with its middle held. A reconstruction may have been missed.", "The remaining notes are on the crystal's structure and ground state.", "In a wide-gap oxide of Ti, V, Nb, Ta, Mo or W, the gap in r²SCAN is typically 0 to 15% below the measured edge of absorption, by our tests."], "values": {"surface_energy_J_per_m2": 0.74, "ionisation_energy_eV": 7.5, "electron_affinity_eV": 3.46, "ionisation_energy_hse06_eV": 8.22, "electron_affinity_hse06_eV": 3.1, "gap_at_face_eV": 3.77, "filled_surface_states_above_valence_top_eV": 0.28, "tensile_surface_stress_averaged_over_directions_N_per_m": 4.4, "outer_atoms_move_out_from_slab_middle_A": {"O": 0.02}}, "structure": {"cell": {"a": 12.491, "b": 3.795, "c": 6.622, "beta": 107.9}, "sites": [["Ga", "4i", 0.1976, 0, 0.316], ["Nb", "4i", 0.1035, 0, 0.7323], ["O", "4i", 0.0543, 0, 0.3649], ["O", "4i", 0.1379, 0, 0.0162], ["O", "4i", 0.259, 0, 0.6454], ["O", "4i", 0.3622, 0, 0.2979]], "relaxed_in": "r²SCAN", "starting_structure": "a calculated one from the Materials Project", "slab": {"atoms": 36, "thickness_A": 18.9, "surface_cell": {"a": 3.79, "b": 6.53, "gamma": 106.9}}}, "ground_state": {"method": "r²SCAN", "program": "dft", "energy_above_hull_meV_per_atom": 0, "magnetic_order": "none"}, "run_times": {"this_property": ["The learned potential PET-OMat, first guess at the structure, which DFT may not use (12 atoms): 8 s on 4 vCPUs (AMD EPYC).", "The learned potential PET-OMat, screening and relaxations of candidate slabs, 3 runs (at most 128 atoms): from 75 s (1 face) to 7.2 min (14 faces) on 16 vCPUs (AMD EPYC), summing to 9.8 min.", "r²SCAN relaxation in a fixed cell, 6 runs (cell with vacuum): from 11 s (24 atoms, 15 k-points, 5 steps) to 41 s (108 atoms, 6 k-points, 7 steps) on 16 vCPUs (AMD EPYC), summing to 2.1 min.", "r²SCAN single point, 5 runs (cell with vacuum): from 8 s (24 atoms, 36 k-points) to 32 s (108 atoms, 8 k-points) on 16 vCPUs (AMD EPYC), summing to 94 s.", "r²SCAN single point, 7 runs: from 10 s (12 atoms, 144 k-points) to 27 s (24 atoms, 24 k-points, cell with vacuum) on 4 vCPUs, summing to 1.9 min.", "r²SCAN single point with band energies, 3 runs (cell with vacuum): from 25 s (36 atoms, 24 k-points, bands at 26 k-points) to 5.0 min (108 atoms, 8 k-points, bands at 17 k-points) on 16 vCPUs, summing to 5.9 min.", "r²SCAN single point with band energies, 2 runs (12 atoms, bands at 1 k-point): 6 s (36 k-points) and 7 s (72 k-points) on 4 vCPUs (Intel Xeon).", "HSE06 single point with band energies (12 atoms, 36 k-points, bands at 7 k-points): 12 s on 16 vCPUs (AMD EPYC).", "HSE06 single point, 3 runs (cell with vacuum): from 17 s (24 atoms, 8 k-points) to 36 s (72 atoms, 2 k-points) on 16 vCPUs (AMD EPYC), summing to 79 s.", "Together these used 5.7 vCPU-hours.", "These runs were for 3 cuts of its faces together."]}}